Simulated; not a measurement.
{"formula": "Sr4PtZn3", "space_group": "Pmm2", "property": "plasma frequency and Fermi velocity", "method": {"name": "r²SCAN", "program": "The DFT code and BoltzTraP2 26.3.1", "known_error": "In our tests on 28 metals, its plasma frequencies missed the measured ones by 13% in the median and were mostly too high, most of all in the magnets Fe and FeSn, at 1.7 and 2.6 times the measured."}, "notes": ["BoltzTraP2 interpolated the bands from 413 irreducible k-points. The sums over the Fermi surface are at 300 K, without spin–orbit coupling. The plasma frequency is Drude's, unscreened. All electrons are taken to have one mean free path λ, which isn't calculated. Correlations that make electrons heavier are left out."], "structure": {"cell": {"a": 4.541, "b": 4.494, "c": 11.712}, "sites": [["Sr", "1a", 0, 0, 0], ["Sr", "1b", 0, 0.5, 0.2994], ["Sr", "1c", 0.5, 0, 0.5258], ["Sr", "1d", 0.5, 0.5, 0.7964], ["Pt", "1a", 0, 0, 0.7134], ["Zn", "1b", 0, 0.5, 0.6057], ["Zn", "1c", 0.5, 0, 0.2103], ["Zn", "1d", 0.5, 0.5, 0.096]], "relaxed_in": "r²SCAN", "starting_structure": "a calculated one from the Alexandria database"}, "values": {"plasma_frequency_eV": 3.42, "rms_fermi_velocity_1e5_m_per_s": 4.4, "resistivity_times_mean_free_path_1e-16_ohm_m2": 21.0, "lowest_plasma_frequency_eV": 2.29, "highest_plasma_frequency_eV": 4.32, "resistivity_times_mean_free_path_along_best_axis_1e-16_ohm_m2": 14.6, "resistivity_times_mean_free_path_along_worst_axis_1e-16_ohm_m2": 39.2}, "ground_state": {"method": "r²SCAN", "program": "dft", "energy_above_hull_meV_per_atom": 1, "magnetic_order": "none"}, "notes_on_the_results": {"notes": ["The plasma frequency is 4.32 eV along b, 3.35 along a and 2.29 along c, with a root mean square of 3.42. On their own k-mesh, these sums have 0.69 states per eV and atom at the Fermi level.", "The resistivity times λ is 14.6 × 10⁻¹⁶ Ω m² along b, 20.5 along a and 39.2 along c, with a harmonic mean of 21.0."]}, "run_times": {"this_property": ["r²SCAN single point with band energies (8 atoms, 196 k-points, bands at 72 k-points): 41 s on 4 vCPUs (AMD EPYC).", "r²SCAN single point with band energies, 4 runs (8 atoms, 196 k-points): from 21 s (bands at 168 k-points) to 26 s (bands at 320 k-points) on 16 vCPUs, summing to 90 s.", "BoltzTraP2, band interpolation and Boltzmann transport, 3 runs (8 atoms, 7 bands): from 3 s (72 irreducible k-points) to 6 s (413 irreducible k-points) on 4 vCPUs (AMD EPYC), summing to 12 s.", "Together these used 28 vCPU-minutes."]}}